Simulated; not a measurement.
{"material": "amorphous Al₆₉Hf₂₅Si₆ oxide", "family": "amorphous high-κ oxides", "design": {"base": "Al", "second": "Si", "second_percent": 6, "third": "Hf", "third_percent": 25, "fourth": null, "fourth_percent": 0, "nitrogen": 0}, "nominal_atomic_percent": {"Al": 25.99, "Hf": 9.42, "O": 62.34, "Si": 2.26}, "method": "The learned potential PET-MAD-S 1.6 cooled 6 melts of about 100 atoms (starting temperature 4000 to 4300 K) at 87 to 95 K/ps, with its pressure corrected to DFT's, to 45% of their starting temperature, and then to 300 K in a few ps. r²SCAN+rVV10 then relaxed each glass's atoms and volume at 0 K. Springs kept the hot anions from pairing. So fast a quench leaves more disorder than a real glass has, and the composition may really crystallise or unmix. VASP then calculated the cells in r²SCAN+rVV10 at one k-point, without spin. A cell counts as relaxed if no force is over 0.15 eV/Å. A learned potential proposes how the ions follow a strain or a field, and directions in which it slides are pinned. That can leave one cell's modulus a fifth too high. The moduli are Voigt's averages, an upper bound. Neighbours are counted within 1.32 times the cation's usual distance to its three nearest anions, and their means are over the cations. The mean bond length averages each kind of bond's median. The formation energy is from the elements' crystals and molecules, whose runs had their own cutoff and k-meshes, with no correction. The electrons' responses are plain r²SCAN's. The spectrum is of independent electrons on a finer mesh, with the empty bands raised by HSE06's shift. Tauc's line is fitted where α is 30,000 to 200,000 per cm, and no gap is given where it ends well below the cells' lowest transitions. The index is at 633 nm, from ε∞ in a finite field, with that spectrum's dispersion.", "check_against_measurements": {"summary": "Against measurements on dense films and bulk glasses of oxides and oxynitrides, this method's mean error, and its root-mean-square error in a change, were: density 1% low and 5% (45 cases); Young's modulus 18% low and 21% (29 cases); index 1% high and 3% (34 cases); dielectric constant κ 3% low and 37% (76 cases); Tauc gap 13% low and 23% (31 cases, and 1 with no value). Over amorphous materials of all sorts, they were 1% high and 2% for 50 bond lengths, and 1% high and 13% for 53 coordination numbers. No formation energy or thermal conductivity was compared.", "properties": {"density": {"bar": "met", "least_change_taken_as_resolved": "12%"}, "Young's modulus": {"bar": "missed, with an error in a change of 21% (23% among films), against a bar of 11% and 64% for predicting no change", "least_change_taken_as_resolved": "26%"}, "refractive index": {"bar": "missed, with an error in a change of 4.1% among films, against a bar of 3.5% and 19% for predicting no change", "least_change_taken_as_resolved": "7%"}, "dielectric constant κ": {"bar": "missed, with an error in a change of 37% (45% among films), against a bar of 15% and 90% for predicting no change", "least_change_taken_as_resolved": "57%"}, "Tauc gap": {"bar": "missed, with an error in a change of 23%, against a bar of 9% and 39% for predicting no change", "least_change_taken_as_resolved": "26%"}, "mean bond length": {"bar": "missed, with an error in a change of 2.7% among films, against a bar of 2% and 22% for predicting no change", "least_change_taken_as_resolved": "4%"}, "mean coordination number": {"bar": "missed, with an error in a change of 13% (15% among films), against a bar of 10% and 69% for predicting no change", "least_change_taken_as_resolved": "17%"}}}, "density_g_per_cm3": {"mean": 5.107, "standard_error": 0.047, "cells": 6}, "youngs_modulus_gpa": {"mean": 151.786, "standard_error": 4.168, "cells": 6}, "refractive_index": {"mean": 1.79, "standard_error": 0.008, "cells": 4}, "static_dielectric_constant": {"mean": 10.747, "standard_error": 0.251, "cells": 4}, "tauc_gap_ev": {"mean": 5.936, "standard_error": 0.036, "cells": 4}, "mean_coordination": {"mean": 5.093, "standard_error": 0.042, "cells": 6}, "mean_bond_length_angstrom": {"mean": 1.903, "standard_error": 0.003, "cells": 6}, "formation_energy_ev_per_atom": {"mean": -3.341, "standard_error": 0.006, "cells": 6}, "reuss_lower_bound_on_youngs_modulus_gpa": 133.282, "neighbours": {"Al": {"O": {"number": 4.686, "median_distance_angstrom": 1.814}}, "Hf": {"O": {"number": 6.439, "median_distance_angstrom": 2.118}}, "O": {"Al": {"number": 1.955, "median_distance_angstrom": 1.814}, "Hf": {"number": 0.981, "median_distance_angstrom": 2.118}, "Si": {"number": 0.142, "median_distance_angstrom": 1.641}}, "Si": {"O": {"number": 4.077, "median_distance_angstrom": 1.641}}}, "spectrum": {"note": "Near and below the gap it includes the defect states that so fast a quench leaves.", "photon_energy_ev": [4.9, 5.4, 5.9, 6.4, 6.9, 7.4, 7.9, 8.4, 8.9], "epsilon_2": [0.0, 0.004, 0.039, 0.169, 0.62, 1.271, 1.992, 2.419, 2.499]}, "notes_on_the_results": {"remarks": ["HSE06's highest filled and lowest empty levels at Γ, which may be a defect's, lie 5.27, 5.59, 5.66, 5.62 eV apart in the cells. It puts the six levels on each side of the gap 1.17 eV further apart, on average, than r²SCAN does.", "Tauc's line is fitted to the cells' mean r²SCAN spectrum of independent electrons, raised by that much, where α is 30,000 to 200,000 cm⁻¹. α first reaches 10,000 cm⁻¹ at 6.15 eV and 100,000 cm⁻¹ at 6.95 eV.", "The cells' own indices are 1.769, 1.792, 1.789, 1.808, and those cells' mean density is 5.069 g/cm³."]}, "run_times": ["melt and quench on the learned potential PET-MAD-S 1.6 (with VASP's single points, to correct its pressure), 6 runs (98 to 101 atoms): 7,484 to 10,276 s each on 4 vCPUs (AMD EPYC).", "r²SCAN+rVV10 relaxation in VASP, 6 runs (98 to 101 atoms): 191 to 364 s each on 16 vCPUs (AMD EPYC, Intel Xeon).", "r²SCAN response to a field in VASP, 4 runs (98 to 101 atoms): 1,026 to 1,222 s each on 16 vCPUs (AMD EPYC).", "r²SCAN+rVV10 force constants in VASP, 4 runs (98 to 101 atoms): 420 to 683 s each on 16 vCPUs (AMD EPYC, Intel Xeon).", "r²SCAN+rVV10 elastic constants in VASP, 6 runs (98 to 101 atoms): 625 to 1,049 s each on 16 vCPUs (AMD EPYC, Intel Xeon).", "HSE06 levels in VASP, 4 runs (98 to 101 atoms): 89 to 199 s each on 16 vCPUs (AMD EPYC, Intel Xeon).", "r²SCAN optical spectrum in VASP, 4 runs (98 to 101 atoms): 449 to 706 s each on 16 vCPUs (AMD EPYC, Intel Xeon)."]}